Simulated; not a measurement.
{"formula": "Mg4B6O13", "space_group": "I-43m", "property": "Seebeck coefficient against doping and temperature", "of": {"carriers": "electrons"}, "method": {"name": "Boltzmann equation at a constant relaxation time, on HSE06's bands with spin–orbit coupling, as our own script fitted them to its levels and r²SCAN's", "program": "The DFT code and BoltzTraP2 26.3.1", "known_error": "In our only tests with gaps over 1 eV in r²SCAN, on three oxides and TiCoSb, whose gaps reach 2.2 eV, it fell short of all 14 measured coefficients, typically by a third."}, "notes": ["BoltzTraP2 interpolated the bands from 65 k-points that symmetry leaves distinct, and misses further points near the edges by about 2 meV.", "Each mass is that of one parabolic band with as many electrons and the same conductivity or Seebeck coefficient.", "While one sign of carrier conducts, the coefficient depends on how the relaxation time changes with energy, and not on its length. The second set of values has scattering in proportion to the density of states, which in doped crystals missed measurements by more, nearly always falling short, and sometimes had the wrong sign.", "The highest power factor is sought among the dopings of 10¹⁷ to 10²¹ per cm³ that give the coefficient the carriers' own sign, and leave the Fermi level within 0.5 eV of the gap.", "Doping only moves the Fermi level in the static crystal's bands, which is crude at 10²¹ per cm³. Phonon drag and polarons are left out, and whether the crystal can be so doped or so heated isn't calculated.", "The remaining notes are on the crystal's structure and ground state.", "The gap in r²SCAN is typically 20 to 30% too narrow, by our tests."], "structure": {"cell": {"a": 7.48}, "sites": [["Mg", "8c", 0.1552, 0.1552, 0.1552], ["B", "12d", 0.25, 0.5, 0], ["O", "2a", 0, 0, 0], ["O", "24g", 0.1408, 0.1408, 0.4164]], "relaxed_in": "r²SCAN", "starting_structure": "a guess, made by putting other elements into another crystal's structure, and relaxing or resizing it with learned potentials"}, "values": {"net_doping_per_cm3": [1e+18, 1e+19, 1e+20, 1e+21], "seebeck_coefficient_microvolt_per_K": {"300 K": [-431, -238, -83, -20], "600 K": [-522, -326, -146, -39], "900 K": [-576, -379, -191, -56]}, "seebeck_coefficient_with_scattering_by_density_of_states_microvolt_per_K": {"300 K": [-380, -192, -54, -3], "600 K": [-470, -275, -103, -6], "900 K": [-522, -325, -140, -11]}, "conductivity_over_relaxation_time_1e18_per_ohm_m_s": {"300 K": [0.044, 0.44, 4.2, 31], "600 K": [0.042, 0.42, 4.1, 30], "900 K": [0.04, 0.4, 3.9, 29]}, "fermi_level_above_the_conduction_band_bottom_eV": {"300 K": [-0.06, 0.0, 0.12, 0.49], "600 K": [-0.19, -0.06, 0.1, 0.48], "900 K": [-0.33, -0.15, 0.06, 0.47]}, "conductivity_mass_in_electron_masses": {"300 K": [0.63, 0.64, 0.67, 0.91], "600 K": [0.66, 0.67, 0.69, 0.93], "900 K": [0.7, 0.7, 0.73, 0.97]}, "seebeck_mass_in_electron_masses": {"300 K": [0.62, 0.62, 0.63, 0.65], "600 K": [0.62, 0.63, 0.63, 0.65], "900 K": [0.63, 0.63, 0.64, 0.63]}, "highest_power_factor_over_relaxation_time_1e10_W_per_m_K2_s": {"300 K": 3.2, "600 K": 8.7, "900 K": 15}, "doping_at_that_power_factor_per_cm3": {"300 K": 4e+19, "600 K": 1e+20, "900 K": 2e+20}, "seebeck_coefficient_at_that_power_factor_microvolt_per_K": {"300 K": -131, "600 K": -136, "900 K": -144}, "gap_of_these_bands_eV": 6.74}, "ground_state": {"method": "r²SCAN", "program": "dft", "energy_above_hull_meV_per_atom": 19, "magnetic_order": "none"}, "notes_on_the_results": {"notes": ["The bands are r²SCAN's, corrected by a fit to HSE06's own levels at 34 k-points. Near the edges the fit misses a point that is left out of it by about 1 meV, on average.", "The bands have a gap of 6.74 eV, against a gap of 5.57 eV in r²SCAN with spin–orbit coupling.", "Within 0.3 eV of their bottom, the conduction bands have minima at Γ (one valley)."]}, "run_times": {"this_property": ["r²SCAN+SOC single point with band energies, 5 runs (23 atoms, 4×4×4 k-mesh): from 7 s (bands at 4 k-points) to 50 s (bands at 80 k-points) on 16 vCPUs, summing to 90 s.", "Gaussian-process model of a hybrid's correction to the bands, 3 runs: 1 to 2 s each on 4 vCPUs (AMD EPYC), summing to 5 s.", "HSE06+SOC single point with band energies, 3 runs (23 atoms, 3×3×3 k-mesh, light settings): from 89 s (bands at 9 k-points) to 2.1 min (bands at 12 k-points) on 16 vCPUs, summing to 5.6 min.", "BoltzTraP2, band interpolation and Boltzmann transport (23 atoms, 24 bands, 65 irreducible k-points): 8 s on 4 vCPUs (AMD EPYC).", "BoltzTraP2, band interpolation and search for valleys (23 atoms, 24 bands, 65 irreducible k-points): 3 s on 4 vCPUs (AMD EPYC).", "Together these used 1.9 vCPU-hours."]}}